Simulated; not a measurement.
{"formula": "Ba3CuAu3", "space_group": "Imm2", "property": "Bader charges", "method": {"name": "r²SCAN, with Bader's analysis of the density", "program": "our DFT code", "known_error": "In our tests on over 100 crystals, our DFT code's and VASP's mean charges of an element differed by 0.01 e in the median, and by about 0.3 e at most, in perchlorates, where our DFT code's match a calculation with all the electrons."}, "notes": ["Sites are numbered by element in the order of the structure's list, and are given only where an element's atoms differ by 0.05 e or more.", "A Bader charge is not an oxidation state: in a salt it's usually smaller, and in an alloy it also counts how the atoms share the space.", "Our own script averages the atoms' charges, and gives any maximum of the density on a bond between two like atoms of a non-metal or metalloid to those atoms.", "Electrons between the atoms, as in an electride, count as an atom's unless the density has a maximum there.", "The values leave out spin–orbit coupling."], "values": {"mean_charges_e": {"Ba": 1.23, "Cu": -0.33, "Au": -1.12}, "charges_of_unlike_sites_e": {"Ba1": 1.18, "Ba2": 1.21, "Ba3": 1.32, "Au1": -1.3, "Au2": -1.14, "Au3": -0.94}, "mean_basin_volumes_Å3": {"Ba": 29.7, "Cu": 21.4, "Au": 35.3}}, "structure": {"cell": {"a": 4.474, "b": 4.67, "c": 20.736}, "sites": [["Ba", "2a", 0, 0, 0], ["Ba", "2a", 0, 0, 0.3608], ["Ba", "2b", 0, 0.5, 0.1807], ["Cu", "2b", 0, 0.5, 0.6135], ["Au", "2a", 0, 0, 0.5493], ["Au", "2a", 0, 0, 0.827], ["Au", "2b", 0, 0.5, 0.7378]], "relaxed_in": "r²SCAN", "starting_structure": "a calculated one from the Alexandria database"}, "ground_state": {"method": "r²SCAN", "program": "our DFT code", "energy_above_hull_meV_per_atom": 48, "magnetic_order": "none"}, "run_times": {"this_property": ["Our DFT code, r²SCAN single point with Bader charges (7 atoms, 432 k-points): 53 s on 4 vCPUs (AMD EPYC)."]}}